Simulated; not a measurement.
{"material": "amorphous Al₀.₈Ca₀.₂O₁.₄ on monolayer WSe₂", "family": "amorphous insulators on monolayer channels", "design": {"channel": "WSe2", "host": "Al", "guest": "Ca", "share": 0.2, "nitrogen": 0}, "what": "one periodic stack of amorphous Al₀.₈Ca₀.₂O₁.₄ and monolayer WSe₂, with two interfaces", "formula": "Al48Ca12W12H8O88Se24", "method": "A stack is periodic, with one perfect trigonal prismatic sheet of 12 formula units between the two faces of a film of the insulator. The film was melted and quenched alone by the learned potential PET-MAD, with every mass set to 25 u, and four hydrogens on each face, which extra anions balance (two H₂O in an oxide). Restraints kept it within 21 Å, the anions apart, and each hydrogen on an anion near its face. That potential, with D3's dispersion, laid the sheet on the film and set the stack's height. Then r²SCAN+rVV10 relaxed its atoms for up to about eight steps at Γ, and r²SCAN at one other k-point lined up the sheet and the film's middle by the potentials at their atoms. The insulator's edges are medians over 6 cells of the glass alone, which PET-MAD quenched and r²SCAN relaxed. They are from PBE0 with 1/ε∞ of exact exchange, in one snapshot of PET-MAD's zero-point and 300 K vibrations. The sheet is cut from the 2H crystal, as r²SCAN+rVV10 relaxes that. Its edges are the free sheet's in HSE06, each moved as spin–orbit coupling moves r²SCAN's. The code is our DFT code, but for the crystal, the spin–orbit shifts and the glass's ε∞, which are VASP's.", "check_against_measurements": {"summary": "This method failed its check, against 20 barriers for holes by photoemission on MoS₂ and WS₂ of one or more layers. A change of insulator was 1.31 eV off (root mean square), where 0.5 was allowed and predicting no change gives 1.28. The values were 1.0 eV off, and the worst, one each of TiO₂ and ZnO, 2.5 eV. Three changes of channel on silica were 0.95 eV off, against 0.57. Six conduction edges by internal photoemission were from 0.4 eV too low to 1.4 eV too high. These figures are from before hydrogen was tethered to the anions in the melt. The channel's gap, which the barrier for electrons subtracts, is unchecked, as are the density, the permittivity and the bonds.", "properties": {}}, "caveats": ["The barriers rest on the dipoles of the film's faces, which the potential and the assumed amount of hydrogen set, and the standard errors leave that out. The potential feels no long-range field, and nothing keeps a film unpolarised. So a stack's barriers are for the film's middle, between faces whose own can differ by 2 eV. An insulator that is grown on a sheet may meet it quite differently, and its screening of the sheet's gap isn't included.", "A stack has a gap if r²SCAN gives it over 0.3 eV at its one k-point. The others are averaged in, and the mean is unsound if they are the majority.", "By our own rule, a cell is partly crystallised if its cations' strongest Bragg peak is over half a perfect crystal's. Glassy ones have 0.15 to 0.4 of it, and some lie between.", "The hybrid's gaps of these glasses can miss those of real films by about 2 eV either way. Silica's is 9.9 eV against a measured 8.9 (Afanas'ev and Stesmans, 2000).", "The quick quench leaves defects in some films, such as molecules of water, or silicon with under four anions."], "this_stack": {"electron_barrier_ev": 1.774, "hole_barrier_ev": 3.449, "r2scan_gap_at_one_k_point_ev": 2.265}, "mean_of_all_stacks": {"electron_barrier_ev": 1.99, "hole_barrier_ev": 3.234, "percent_with_a_gap": 100.0}, "partly_crystallised": false, "strongest_bragg_peak_of_the_cations": 0.2, "closest_pair_across_without_hydrogen": {"atoms": "Se–O", "angstrom": 3.17}, "hydrogens_on_no_anion": 0, "oxygens_with_two_or_more_hydrogens": 1, "quench_ps": 14.7, "structure_from_learned_potential": {"lattice_angstrom": [[11.424, 0.0, 0.0], [-5.712, 9.894, 0.0], [0.0, 0.0, 26.011]], "sites_fractional": [["W", 0.1364, 0.6577, 0.0495], ["Se", 0.8045, 0.3249, 0.986], ["Se", 0.8035, 0.3219, 0.1139], ["W", 0.3043, 0.991, 0.0492], ["Se", 0.9682, 0.655, 0.9864], ["Se", 0.9713, 0.6586, 0.114], ["W", 0.1379, 0.1585, 0.049], ["Se", 0.8038, 0.8242, 0.9855], ["Se", 0.8047, 0.8254, 0.1137], ["W", 0.3035, 0.4914, 0.0498], ["Se", 0.9706, 0.1575, 0.985], ["Se", 0.9715, 0.1567, 0.113], ["W", 0.4714, 0.8258, 0.0496], ["Se", 0.1356, 0.4895, 0.9862], ["Se", 0.1357, 0.4909, 0.1129], ["W", 0.4702, 0.3242, 0.0498], ["Se", 0.1368, 0.9903, 0.9853], ["Se", 0.1379, 0.9918, 0.113], ["W", 0.6378, 0.6591, 0.05], ["Se", 0.3053, 0.3268, 0.9858], ["Se", 0.3036, 0.3243, 0.1133], ["W", 0.8041, 0.9912, 0.0492], ["Se", 0.4707, 0.6589, 0.9863], ["Se", 0.4703, 0.6585, 0.1137], ["W", 0.6374, 0.1569, 0.0493], ["Se", 0.3038, 0.8237, 0.9853], ["Se", 0.3039, 0.8249, 0.1133], ["W", 0.8045, 0.4902, 0.0508], ["Se", 0.4711, 0.1583, 0.9854], ["Se", 0.4706, 0.1573, 0.1133], ["W", 0.9702, 0.8237, 0.0495], ["Se", 0.6395, 0.492, 0.9871], ["Se", 0.6367, 0.4912, 0.1139], ["W", 0.9697, 0.3225, 0.0496], ["Se", 0.638, 0.9912, 0.985], ["Se", 0.6378, 0.9913, 0.1135], ["O", 0.3563, 0.7052, 0.4071], ["O", 0.5818, 0.8336, 0.6855], ["O", 0.985, 0.2476, 0.3438], ["Al", 0.0263, 0.0337, 0.5635], ["Al", 0.5532, 0.4636, 0.4069], ["O", 0.3832, 0.3178, 0.5161], ["O", 0.8845, 0.2869, 0.7775], ["O", 0.0704, 0.5372, 0.5754], ["Al", 0.8942, 0.4872, 0.551], ["O", 0.5749, 0.2445, 0.7719], ["O", 0.5128, 0.0556, 0.8497], ["Al", 0.0689, 0.7452, 0.4828], ["Al", 0.1141, 0.9466, 0.7732], ["Al", 0.3369, 0.1463, 0.5122], ["O", 0.6041, 0.4127, 0.6795], ["O", 0.8366, 0.5554, 0.8433], ["O", 0.3116, 0.6412, 0.5004], ["Al", 0.9886, 0.3066, 0.727], ["O", 0.2606, 0.5902, 0.8786], ["Al", 0.9036, 0.7945, 0.6266], ["Al", 0.9025, 0.8568, 0.326], ["O", 0.1528, 0.1006, 0.5176], ["O", 0.9201, 0.6125, 0.5073], ["Al", 0.6582, 0.1248, 0.3742], ["Al", 0.6161, 0.6623, 0.3182], ["O", 0.6506, 0.0483, 0.5066], ["Al", 0.3105, 0.4273, 0.7558], ["O", 0.1442, 0.3936, 0.7567], ["O", 0.107, 0.668, 0.4328], ["O", 0.8379, 0.8972, 0.7593], ["Al", 0.1533, 0.4398, 0.8316], ["Ca", 0.1494, 0.7287, 0.3459], ["Al", 0.4469, 0.1533, 0.4211], ["Al", 0.2209, 0.8983, 0.5822], ["O", 0.0005, 0.7819, 0.329], ["O", 0.0195, 0.7646, 0.7717], ["O", 0.9393, 0.1452, 0.6997], ["Al", 0.1076, 0.0248, 0.4551], ["Al", 0.6525, 0.4126, 0.7441], ["O", 0.8683, 0.9621, 0.5325], ["O", 0.4618, 0.9448, 0.75], ["Al", 0.9338, 0.9929, 0.7095], ["Al", 0.922, 0.0759, 0.3767], ["O", 0.24, 0.4557, 0.2173], ["O", 0.3396, 0.5987, 0.5974], ["O", 0.9523, 0.4869, 0.3473], ["O", 0.6219, 0.4119, 0.5716], ["Al", 0.68, 0.56, 0.8425], ["O", 0.4863, 0.032, 0.3984], ["O", 0.2152, 0.5295, 0.3272], ["O", 0.2611, 0.198, 0.8736], ["O", 0.3563, 0.7969, 0.3066], ["O", 0.9965, 0.2364, 0.2363], ["O", 0.8152, 0.0336, 0.8457], ["O", 0.0775, 0.621, 0.6908], ["Al", 0.1703, 0.6774, 0.8598], ["Al", 0.2113, 0.5981, 0.4426], ["O", 0.6172, 0.8313, 0.5795], ["Al", 0.6964, 0.9089, 0.6392], ["O", 0.5775, 0.7746, 0.3527], ["O", 0.7815, 0.2901, 0.8555], ["O", 0.7121, 0.2552, 0.421], ["Ca", 0.8364, 0.2911, 0.2688], ["O", 0.059, 0.5303, 0.8233], ["O", 0.3481, 0.3065, 0.7352], ["Al", 0.4612, 0.6383, 0.4693], ["O", 0.9693, 0.0313, 0.3135], ["O", 0.2084, 0.8026, 0.5245], ["O", 0.0458, 0.2887, 0.8607], ["O", 0.5801, 0.3565, 0.8672], ["O", 0.1057, 0.0326, 0.7149], ["O", 0.4341, 0.5144, 0.424], ["O", 0.7534, 0.0438, 0.3941], ["Al", 0.7087, 0.5337, 0.6223], ["Ca", 0.8544, 0.4736, 0.4325], ["O", 0.5403, 0.57, 0.88], ["O", 0.4489, 0.292, 0.394], ["O", 0.7677, 0.7471, 0.2861], ["O", 0.7924, 0.7458, 0.8474], ["Al", 0.4551, 0.4407, 0.6759], ["O", 0.508, 0.1796, 0.4876], ["O", 0.5606, 0.5699, 0.6307], ["O", 0.276, 0.7986, 0.6142], ["O", 0.6565, 0.4992, 0.4623], ["O", 0.8239, 0.4621, 0.2343], ["O", 0.5139, 0.7715, 0.8195], ["Al", 0.5521, 0.4442, 0.5182], ["O", 0.8157, 0.3412, 0.5158], ["Al", 0.611, 0.2263, 0.8386], ["O", 0.6212, 0.5262, 0.7787], ["O", 0.2846, 0.0371, 0.7858], ["Ca", 0.5052, 0.2202, 0.6184], ["O", 0.8636, 0.6825, 0.6777], ["O", 0.0117, 0.8535, 0.4655], ["Al", 0.2738, 0.1696, 0.6929], ["Al", 0.8812, 0.4377, 0.8115], ["Al", 0.9515, 0.7403, 0.8401], ["O", 0.8481, 0.4864, 0.6166], ["Al", 0.861, 0.9187, 0.8265], ["Al", 0.5122, 0.6536, 0.587], ["O", 0.8563, 0.913, 0.6502], ["O", 0.9774, 0.3513, 0.6602], ["O", 0.3826, 0.1035, 0.6878], ["Al", 0.9301, 0.1884, 0.634], ["Al", 0.4211, 0.6226, 0.8544], ["Ca", 0.2714, 0.9849, 0.8712], ["O", 0.4476, 0.586, 0.2967], ["Al", 0.396, 0.6867, 0.3415], ["O", 0.0301, 0.9423, 0.8316], ["O", 0.0509, 0.1786, 0.5974], ["O", 0.0633, 0.1184, 0.4161], ["O", 0.4129, 0.5508, 0.7123], ["O", 0.8395, 0.8799, 0.3876], ["O", 0.6051, 0.8007, 0.4612], ["O", 0.3018, 0.8197, 0.835], ["Al", 0.431, 0.0797, 0.7496], ["O", 0.8321, 0.4795, 0.7488], ["Ca", 0.4419, 0.8994, 0.4677], ["Al", 0.6777, 0.2074, 0.4867], ["O", 0.5227, 0.5879, 0.5255], ["O", 0.3273, 0.4677, 0.8205], ["Ca", 0.8285, 0.5768, 0.3028], ["Al", 0.7293, 0.9841, 0.5443], ["O", 0.1208, 0.431, 0.4237], ["Al", 0.2857, 0.4612, 0.281], ["O", 0.6699, 0.1568, 0.3108], ["Al", 0.6839, 0.8679, 0.4021], ["O", 0.7909, 0.6862, 0.5823], ["Al", 0.9529, 0.6413, 0.7225], ["Al", 0.4672, 0.9009, 0.8147], ["Al", 0.8788, 0.2043, 0.8392], ["Al", 0.0042, 0.5105, 0.6403], ["O", 0.6503, 0.5521, 0.3545], ["O", 0.3321, 0.2913, 0.6395], ["O", 0.2272, 0.2977, 0.3033], ["O", 0.0638, 0.9068, 0.5964], ["Ca", 0.7939, 0.7388, 0.4985], ["Ca", 0.6181, 0.7231, 0.7484], ["Ca", 0.2519, 0.3154, 0.3955], ["Ca", 0.3592, 0.7582, 0.6887], ["Al", 0.2462, 0.6692, 0.566], ["O", 0.3416, 0.064, 0.569], ["Al", 0.0575, 0.4208, 0.3608], ["O", 0.0814, 0.7573, 0.8814], ["O", 0.2788, 0.063, 0.4478], ["O", 0.7691, 0.0741, 0.6085], ["Ca", 0.2521, 0.3564, 0.5707], ["Al", 0.0558, 0.196, 0.2915], ["H", 0.7982, 0.4757, 0.2007], ["H", 0.2818, 0.5378, 0.1978], ["H", 0.0694, 0.3068, 0.2158], ["H", 0.4288, 0.889, 0.3028], ["H", 0.4813, 0.4781, 0.8916], ["H", 0.3169, 0.2607, 0.8472], ["H", 0.1775, 0.2015, 0.8722], ["H", 0.5997, 0.3616, 0.9036]]}, "structure_after_r2scan": {"lattice_angstrom": [[11.424, 0.0, 0.0], [-5.712, 9.894, 0.0], [0.0, 0.0, 26.011]], "sites_fractional": [["W", 0.0854, 0.6332, 0.0502], ["Se", 0.7527, 0.3004, 0.9866], ["Se", 0.753, 0.2977, 0.115], ["W", 0.2528, 0.9665, 0.0503], ["Se", 0.9177, 0.6315, 0.9863], ["Se", 0.921, 0.6349, 0.1152], ["W", 0.0867, 0.1343, 0.05], ["Se", 0.7527, 0.7996, 0.986], ["Se", 0.7546, 0.8015, 0.1151], ["W", 0.2525, 0.4674, 0.0508], ["Se", 0.9194, 0.1333, 0.9855], ["Se", 0.9198, 0.1328, 0.1143], ["W", 0.4213, 0.8016, 0.0507], ["Se", 0.0856, 0.4662, 0.986], ["Se", 0.0846, 0.4665, 0.1145], ["W", 0.4182, 0.2995, 0.0512], ["Se", 0.0859, 0.9667, 0.9858], ["Se", 0.0864, 0.9673, 0.1142], ["W", 0.5881, 0.6348, 0.0513], ["Se", 0.2536, 0.3027, 0.9865], ["Se", 0.2516, 0.3001, 0.1151], ["W", 0.7533, 0.9666, 0.0502], ["Se", 0.4216, 0.6344, 0.9873], ["Se", 0.4205, 0.6347, 0.1148], ["W", 0.5862, 0.1326, 0.0505], ["Se", 0.2544, 0.7997, 0.9865], ["Se", 0.2529, 0.7999, 0.1145], ["W", 0.754, 0.4664, 0.0518], ["Se", 0.4201, 0.1343, 0.9864], ["Se", 0.419, 0.1324, 0.1148], ["W", 0.9193, 0.7995, 0.0503], ["Se", 0.5875, 0.4666, 0.9884], ["Se", 0.5859, 0.4664, 0.1156], ["W", 0.9194, 0.2993, 0.0502], ["Se", 0.5871, 0.9672, 0.9857], ["Se", 0.5875, 0.9672, 0.1149], ["O", 0.3853, 0.6942, 0.4153], ["O", 0.592, 0.84, 0.6855], ["O", 0.001, 0.2628, 0.343], ["Al", 0.0383, 0.0372, 0.5628], ["Al", 0.5788, 0.4723, 0.4064], ["O", 0.3948, 0.3204, 0.5135], ["O", 0.8944, 0.2875, 0.777], ["O", 0.0842, 0.5384, 0.576], ["Al", 0.915, 0.4944, 0.5482], ["O", 0.5856, 0.248, 0.7727], ["O", 0.519, 0.0588, 0.8508], ["Al", 0.0909, 0.767, 0.4768], ["Al", 0.1231, 0.9478, 0.7728], ["Al", 0.347, 0.1494, 0.5113], ["O", 0.6164, 0.4155, 0.6793], ["O", 0.8435, 0.555, 0.8418], ["O", 0.3173, 0.6533, 0.5043], ["Al", 0.9983, 0.3068, 0.7264], ["O", 0.2657, 0.5893, 0.8801], ["Al", 0.9142, 0.7962, 0.625], ["Al", 0.9198, 0.8737, 0.3199], ["O", 0.1631, 0.1013, 0.5163], ["O", 0.9555, 0.6174, 0.5008], ["Al", 0.6682, 0.1213, 0.3756], ["Al", 0.6338, 0.677, 0.319], ["O", 0.6581, 0.0457, 0.5063], ["Al", 0.3214, 0.4298, 0.756], ["O", 0.1542, 0.3946, 0.756], ["O", 0.1632, 0.7232, 0.4264], ["O", 0.8505, 0.8997, 0.759], ["Al", 0.162, 0.4412, 0.8315], ["Ca", 0.1596, 0.738, 0.339], ["Al", 0.4695, 0.1602, 0.4203], ["Al", 0.2344, 0.9079, 0.5806], ["O", 0.0185, 0.7993, 0.3194], ["O", 0.0285, 0.7657, 0.771], ["O", 0.9503, 0.1462, 0.6986], ["Al", 0.1195, 0.0354, 0.4526], ["Al", 0.6627, 0.4152, 0.744], ["O", 0.8806, 0.9648, 0.532], ["O", 0.4681, 0.9462, 0.7515], ["Al", 0.9444, 0.9939, 0.7085], ["Al", 0.9401, 0.0893, 0.3744], ["O", 0.2455, 0.492, 0.2216], ["O", 0.3526, 0.5947, 0.6006], ["O", 0.9621, 0.4967, 0.3423], ["O", 0.627, 0.4143, 0.5717], ["Al", 0.6877, 0.5618, 0.8423], ["O", 0.496, 0.0284, 0.399], ["O", 0.2315, 0.5423, 0.3329], ["O", 0.2687, 0.1994, 0.8751], ["O", 0.3769, 0.8084, 0.3156], ["O", 0.0079, 0.2593, 0.2352], ["O", 0.8244, 0.0345, 0.8452], ["O", 0.0871, 0.6245, 0.6894], ["Al", 0.1763, 0.6767, 0.8609], ["Al", 0.2238, 0.6155, 0.4448], ["O", 0.6277, 0.8315, 0.5792], ["Al", 0.7063, 0.9107, 0.6388], ["O", 0.5971, 0.7874, 0.3551], ["O", 0.7911, 0.2918, 0.8551], ["O", 0.7132, 0.253, 0.4217], ["Ca", 0.8429, 0.3012, 0.272], ["O", 0.0686, 0.5322, 0.8223], ["O", 0.3593, 0.3086, 0.7364], ["Al", 0.4765, 0.6432, 0.4644], ["O", 0.9872, 0.0494, 0.3093], ["O", 0.2266, 0.8421, 0.5187], ["O", 0.0543, 0.2895, 0.8602], ["O", 0.5885, 0.3602, 0.8671], ["O", 0.1167, 0.0346, 0.7144], ["O", 0.4493, 0.5079, 0.4231], ["O", 0.7742, 0.0543, 0.3967], ["Al", 0.7226, 0.5374, 0.6209], ["Ca", 0.8738, 0.4669, 0.4322], ["O", 0.5497, 0.5758, 0.8802], ["O", 0.4858, 0.3015, 0.3893], ["O", 0.7787, 0.7608, 0.283], ["O", 0.8016, 0.7472, 0.847], ["Al", 0.4705, 0.4477, 0.6759], ["O", 0.5142, 0.1714, 0.4883], ["O", 0.5796, 0.5788, 0.6314], ["O", 0.2885, 0.8018, 0.6098], ["O", 0.6746, 0.504, 0.4633], ["O", 0.812, 0.4573, 0.2341], ["O", 0.5199, 0.7739, 0.8203], ["Al", 0.5624, 0.4486, 0.5174], ["O", 0.8259, 0.3444, 0.515], ["Al", 0.6199, 0.229, 0.8396], ["O", 0.6309, 0.5293, 0.7782], ["O", 0.2928, 0.038, 0.7865], ["Ca", 0.5191, 0.2262, 0.6196], ["O", 0.872, 0.6814, 0.6755], ["O", 0.0187, 0.8627, 0.46], ["Al", 0.2861, 0.1741, 0.6933], ["Al", 0.8905, 0.4385, 0.8106], ["Al", 0.9589, 0.7393, 0.8396], ["O", 0.8599, 0.4891, 0.613], ["Al", 0.8718, 0.9204, 0.8265], ["Al", 0.5244, 0.6539, 0.5865], ["O", 0.8644, 0.9117, 0.6498], ["O", 0.9845, 0.3519, 0.6601], ["O", 0.3939, 0.1067, 0.6886], ["Al", 0.941, 0.1906, 0.6331], ["Al", 0.4275, 0.6251, 0.8554], ["Ca", 0.2726, 0.9836, 0.8718], ["O", 0.4622, 0.5956, 0.3005], ["Al", 0.4152, 0.6941, 0.3473], ["O", 0.0405, 0.9423, 0.8318], ["O", 0.063, 0.1821, 0.5966], ["O", 0.0819, 0.1355, 0.4139], ["O", 0.4257, 0.5542, 0.7128], ["O", 0.8628, 0.8964, 0.3823], ["O", 0.6375, 0.7964, 0.4614], ["O", 0.3089, 0.8213, 0.8379], ["Al", 0.4406, 0.0834, 0.7507], ["O", 0.8422, 0.4806, 0.7477], ["Ca", 0.4341, 0.907, 0.4725], ["Al", 0.6871, 0.2066, 0.488], ["O", 0.526, 0.5874, 0.5244], ["O", 0.3362, 0.4721, 0.8205], ["Ca", 0.8417, 0.5922, 0.2989], ["Al", 0.7392, 0.9825, 0.5432], ["O", 0.0957, 0.4561, 0.4279], ["Al", 0.2988, 0.4807, 0.2825], ["O", 0.6819, 0.15, 0.3121], ["Al", 0.7089, 0.8784, 0.4036], ["O", 0.8078, 0.6872, 0.579], ["Al", 0.9617, 0.643, 0.7215], ["Al", 0.4733, 0.9034, 0.8163], ["Al", 0.8873, 0.2053, 0.8387], ["Al", 0.0119, 0.5108, 0.6399], ["O", 0.6733, 0.5699, 0.3548], ["O", 0.3461, 0.2974, 0.6405], ["O", 0.2415, 0.3134, 0.2995], ["O", 0.0748, 0.912, 0.5964], ["Ca", 0.8067, 0.7431, 0.4963], ["Ca", 0.6275, 0.7288, 0.7487], ["Ca", 0.2876, 0.3041, 0.3882], ["Ca", 0.3708, 0.7663, 0.6887], ["Al", 0.2609, 0.6619, 0.5696], ["O", 0.3523, 0.077, 0.5713], ["Al", 0.0681, 0.4342, 0.3615], ["O", 0.0842, 0.753, 0.8827], ["O", 0.2944, 0.0864, 0.4425], ["O", 0.7804, 0.0748, 0.6075], ["Ca", 0.2674, 0.3565, 0.571], ["Al", 0.0691, 0.2146, 0.2886], ["H", 0.7642, 0.4501, 0.2029], ["H", 0.2818, 0.5773, 0.2043], ["H", 0.0783, 0.3357, 0.2161], ["H", 0.4493, 0.9013, 0.3143], ["H", 0.4921, 0.4855, 0.8934], ["H", 0.3304, 0.2648, 0.8506], ["H", 0.1869, 0.2064, 0.8724], ["H", 0.6, 0.3629, 0.9041]]}, "definitions": "The barrier for holes is the channel's valence edge less the insulator's, and that for electrons is the insulator's conduction edge less the channel's. By our own rule, the glass's valence edge passes over one filled level for every 20 anions, which in oxides usually puts it 0.2 to 0.7 eV under the highest, and with nitrogen can put it further. Its conduction edge passes over up to as many empty levels that are spread over fewer than ten atoms.", "run_times": ["r²SCAN and HSE06 on the channel in our DFT code, 2 runs (3 to 12 atoms): 24 to 45 s each on 16 vCPUs (AMD EPYC, Intel Xeon).", "melt, quench and vibrations of the glass with PET-MAD, 6 runs (120 atoms): 2,624 to 3,227 s each on 4 vCPUs (AMD EPYC).", "r²SCAN relaxation of the glass in our DFT code, 6 runs (120 atoms): 98 to 275 s each on 16 vCPUs (AMD EPYC).", "levels of the glass in our DFT code, once with HSE06 and twice with dielectric-dependent PBE0, 6 runs (120 atoms): 168 to 495 s each on 16 vCPUs (AMD EPYC, Intel Xeon).", "melt and quench of the film with PET-MAD, 16 runs (156 atoms): 1,001 to 3,223 s each on 4 vCPUs (AMD EPYC, Intel Xeon).", "relaxation of the sheet on the film with PET-MAD and D3, 16 runs (192 atoms): 408 to 915 s each on 4 vCPUs (AMD EPYC, Intel Xeon).", "r²SCAN+rVV10 relaxation of the stack in our DFT code, 16 runs (192 atoms): 63 to 142 s each on 16 vCPUs (AMD EPYC, Intel Xeon)."]}